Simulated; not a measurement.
{"formula": "SrCaAs2", "space_group": "P-62m", "property": "Seebeck coefficient against doping and temperature", "of": {"carriers": "holes"}, "method": {"name": "Boltzmann equation at a constant relaxation time, on HSE06's bands with spin–orbit coupling, as our own script fitted them to its levels and r²SCAN's", "program": "The DFT code and BoltzTraP2 26.3.1", "known_error": "In our tests on 16 doped crystals with gaps under 1 eV in r²SCAN, it missed 66 measured coefficients by 20 μV/K in the median, and nine in ten by under 70."}, "notes": ["BoltzTraP2 interpolated the bands from 386 k-points that symmetry leaves distinct, and misses further points near the edges by about 1 meV.", "Each mass is that of one parabolic band with as many holes and the same conductivity or Seebeck coefficient. Those are of the holes alone, and count the undoped crystal's own among them.", "The values without an axis are for grains of all orientations side by side.", "While one sign of carrier conducts, the coefficient depends on how the relaxation time changes with energy, and not on its length. The second set of values has scattering in proportion to the density of states, which in doped crystals missed measurements by more, nearly always falling short, and sometimes had the wrong sign.", "Doping only moves the Fermi level in the static crystal's bands, which is crude at 10²¹ per cm³. Phonon drag and polarons are left out, and whether the crystal can be so doped or so heated isn't calculated."], "caution": "Some of these results are doubtful; see the notes after them.", "values": {"net_doping_per_cm3": [1e+18, 1e+19, 1e+20, 1e+21], "seebeck_coefficient_microvolt_per_K": {"300 K": [406, 216, 75, 30], "600 K": [342, 311, 147, 56], "900 K": [-191, 207, 201, 77]}, "seebeck_coefficient_with_scattering_by_density_of_states_microvolt_per_K": {"300 K": [353, 168, 33, 9], "600 K": [403, 246, 77, 14], "900 K": [101, 247, 118, 19]}, "seebeck_coefficient_by_axis_microvolt_per_K": {"a": {"300 K": [406, 215, 75, 30], "600 K": [494, 312, 146, 55], "900 K": [405, 367, 202, 73]}, "c": {"300 K": [407, 216, 76, 29], "600 K": [188, 310, 148, 57], "900 K": [-366, 60, 201, 82]}}, "conductivity_over_relaxation_time_1e18_per_ohm_m_s": {"300 K": [0.054, 0.53, 4.8, 35], "600 K": [0.06, 0.5, 4.6, 34], "900 K": [0.45, 0.59, 4.3, 32]}, "conductivity_over_relaxation_time_by_axis_1e18_per_ohm_m_s": {"a": {"300 K": [0.046, 0.46, 4.1, 30], "600 K": [0.045, 0.42, 3.9, 29], "900 K": [0.15, 0.42, 3.6, 27]}, "c": {"300 K": [0.07, 0.69, 6.3, 46], "600 K": [0.09, 0.65, 6.0, 45], "900 K": [1.0, 0.92, 5.6, 43]}}, "undoped_seebeck_coefficient_microvolt_per_K": {"300 K": -478, "600 K": -318, "900 K": -251}, "undoped_seebeck_coefficient_with_scattering_by_density_of_states_microvolt_per_K": {"300 K": 415, "600 K": 178, "900 K": 49}, "undoped_seebeck_coefficient_by_axis_microvolt_per_K": {"a": {"300 K": 829, "600 K": 511, "900 K": 398}, "c": {"300 K": -834, "600 K": -522, "900 K": -402}}, "undoped_conductivity_over_relaxation_time_1e18_per_ohm_m_s": {"300 K": 5.5e-05, "600 K": 0.041, "900 K": 0.47}, "undoped_conductivity_over_relaxation_time_by_axis_1e18_per_ohm_m_s": {"a": {"300 K": 1.8e-05, "600 K": 0.012, "900 K": 0.13}, "c": {"300 K": 0.00013, "600 K": 0.1, "900 K": 1.2}}, "undoped_carriers_of_each_sign_per_cm3": {"300 K": 330000000000000.0, "600 K": 2.6e+17, "900 K": 3.2e+18}, "fermi_level_below_the_valence_band_top_eV": {"300 K": [-0.06, 0.01, 0.14, 0.44], "600 K": [-0.17, -0.05, 0.12, 0.43], "900 K": [-0.21, -0.13, 0.08, 0.41]}, "conductivity_mass_in_electron_masses": {"300 K": [0.52, 0.53, 0.58, 0.8], "600 K": [0.56, 0.57, 0.61, 0.82], "900 K": [0.62, 0.62, 0.66, 0.88]}, "seebeck_mass_in_electron_masses": {"300 K": [0.51, 0.51, 0.56, 0.99], "600 K": [0.56, 0.57, 0.64, 0.95], "900 K": [0.65, 0.65, 0.71, 0.89]}, "highest_power_factor_over_relaxation_time_1e10_W_per_m_K2_s": {"300 K": 3.5, "600 K": 12, "900 K": 23}, "doping_at_that_power_factor_per_cm3": {"300 K": 4e+20, "600 K": 4e+20, "900 K": 4e+20}, "seebeck_coefficient_at_that_power_factor_microvolt_per_K": {"300 K": 49, "600 K": 84, "900 K": 117}, "with_a_coefficient_of_at_least_100_microvolt_per_K": {"highest_power_factor_over_relaxation_time_1e10_W_per_m_K2_s": {"300 K": 2.9, "600 K": 12}, "doping_at_that_power_factor_per_cm3": {"300 K": 3e+19, "600 K": 3e+20}, "seebeck_coefficient_at_that_power_factor_microvolt_per_K": {"300 K": 129, "600 K": 101}}, "gap_of_these_bands_eV": 0.57}, "structure": {"cell": {"a": 8.027, "c": 6.083}, "sites": [["Sr", "3f", 0.3544, 0, 0], ["Ca", "3g", 0.6856, 0, 0.5], ["As", "2e", 0, 0, 0.2118], ["As", "4h", "1/3", "2/3", 0.2946]], "relaxed_in": "r²SCAN+rVV10", "starting_structure": "a calculated one, made by putting other elements into a structure from the Materials Project or the Crystallography Open Database and relaxing it with the learned potential PET-OMat"}, "ground_state": {"method": "r²SCAN+rVV10", "program": "dft", "energy_above_hull_meV_per_atom": 9, "magnetic_order": "none"}, "notes_on_the_results": {"notes": ["The bands are r²SCAN's, corrected by a fit to HSE06's own levels at 34 k-points. Near the edges the fit misses a point that is left out of it by about 4 meV, on average.", "The bands have a gap of 0.57 eV, against a gap of 0.27 eV in r²SCAN with spin–orbit coupling. HSE06 was made self-consistent on a thin k-mesh, which can widen a narrow gap by about 0.05 eV.", "Within 0.3 eV of their top, the valence bands have maxima at Γ (one valley) and at Γ (one valley, 0.20 eV lower).", "The undoped crystal's own electrons and holes change the coefficient by 10 μV/K or more up to 10¹⁸ per cm³ at 600 K and up to 10¹⁹ at 900 K, and the second set's often at heavier doping and lower temperature too. Those values, of which some even have their sign reversed, hang on the gap, and on giving electrons and holes the same relaxation time.", "The undoped values hang on the gap, and the coefficient above all on the assumption that electrons and holes have the same relaxation time. At 300, 600 and 900 K the two sets disagree even in its sign, so the bands alone don't settle it. At 300 K they hold only for a perfect crystal, since a real one's defects can outnumber so few carriers. At 300 K the coefficient can be tens of μV/K off, since the sums count no state over 18 kT from the Fermi level.", "The highest power factor is sought among the dopings of 10¹⁷ to 10²¹ per cm³ that give the coefficient the carriers' own sign, and leave the Fermi level within 0.5 eV of the gap. At 300 and 600 K its coefficient is under 100 μV/K in size, so the carriers' own conduction of heat would leave a poor thermoelectric.", "The remaining notes are on the crystal's structure and ground state.", "The crystal lies 9 meV per atom above another structure of this formula, one from our own calculations in space group P6_3/mmc.", "In r²SCAN+rVV10, a gap as narrow as this crystal's is often half the real one, or less."]}, "run_times": {"this_property": ["r²SCAN single point, 2 runs (12 atoms): 14 s (36 k-points) and 25 s (150 k-points) on 4 vCPUs (AMD EPYC).", "r²SCAN single point with band energies (12 atoms, 80 k-points, bands at 64 k-points): 14 s on 16 vCPUs (AMD EPYC).", "r²SCAN single point with band energies, 2 runs (12 atoms, 80 k-points): 29 s (bands at 22 k-points) and 29 s (bands at 21 k-points) on 4 vCPUs (AMD EPYC).", "r²SCAN+SOC single point with band energies, 8 runs (12 atoms, 80 k-points): from 17 s (bands at 4 k-points) to 66 s (bands at 96 k-points) on 16 vCPUs, summing to 6.2 min.", "Gaussian-process model of a hybrid's correction to the bands, 3 runs: 2 to 3 s each on 4 vCPUs (AMD EPYC), summing to 8 s.", "HSE06+SOC single point with band energies, 2 runs (12 atoms, 12 k-points, light settings): 7.0 min (bands at 12 k-points) and 7.7 min (bands at 18 k-points) on 16 vCPUs (AMD EPYC).", "BoltzTraP2, band interpolation and Boltzmann transport (12 atoms, 16 bands, 386 irreducible k-points): 13 s on 4 vCPUs (AMD EPYC).", "BoltzTraP2, band interpolation and search for valleys (12 atoms, 16 bands, 386 irreducible k-points): 11 s on 4 vCPUs (AMD EPYC).", "Together these used 5.8 vCPU-hours."]}}